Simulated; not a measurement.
{"title": "The resistivity that dilute C adds to W5Si3", "method": "Plane-wave PAW DFT in our DFT code, at 570 eV with a Fermi–Dirac smearing of 0.1 eV. In a small cell of 64 sites, r²SCAN relaxed each defect from one or more shaken starts with no symmetry, and the lowest end was searched for lower electronic and magnetic states in each functional but LAK, which is run without spin, and only where r²SCAN finds no moment. A moment that gains under 0.01 eV is dropped. That form, and up to two within 0.2 eV of it, were then relaxed with their symmetry held in a large cell of 192 sites at the crystal's own lattice, which chose between them. The resistivity is that of a lone defect in the infinite metal, to all orders in the large cell's self-consistent potential (on 4×4×4 k-points), and is averaged over its equivalent sites and orientations. One at.% is one defect for each 100 of the crystal's atoms. PBEsol, RPBE and LAK take the same structure, scaled to their own volume of the crystal. It's the cold, dilute limit, with no phonons, clusters or Kondo effect, and with no spin–orbit coupling unless that is named.", "our tests": "In our r²SCAN tests on about ten symmetric defects in six good metals, a denser mesh or a smearing of 0.04 eV changed the resistivity by at most 2%, and a cell of half the size by at most 4% (or 5% for one very weak scatterer). On 28 impurities' places, about twice as many fresh starts of the same kinds found nothing lower by more than about 0.01 eV, but other kinds of start often did. The functionals' spread is no bound on the error. Every guest between the sites also had a separate search, which began with it in a host atom's place. That found a lower form for about one in twelve, all in compounds, and their records give that form or tell of it. About half of all the guests between the sites also had a wider search in VASP, which led to a form lower than ours for about 4% of them, so some of the rest probably have one too. Where H, B, C, N, O, F, P, S, Cl or Ar stands for a host atom, it was also searched from farther off that site. That found a lower form or pair at about one site in five, as their records say. Other guests had that search only in a few roomy hosts. About 600 of the searched sites also had a wider search in VASP, which led to a still lower form or pair at about 4% of them, so some of the rest probably have one too.", "lab check": "This method passed its lab check on elemental metals. The main method differed from the measured residual resistivities of 67 solutes and vacancies, in 12 elemental metals, by 30% on average, where our limit for passing is 35%. The 6 vacancies were off by a factor of 1.6 on average (5 too high), and the 12 solutes in cobalt by a factor of 1.6 on average (11 too low). The worst was a magnetic solute, too low by a factor of 4.9 in r²SCAN, but within a quarter in three other functionals. The main method differed from 6 less certain values, among them Ru's only two, by a factor of 2.3 on average. We found no measurement for Rh, Ir or a compound.", "host": {"formula": "W5Si3", "structure": "W5Si3 type", "space group": "I4/mcm (140)", "a, b and c in r²SCAN, Å": [9.617, 9.617, 4.944]}, "defects": [{"defect": "C between the sites", "the added resistivity in the dilute limit, in µΩ·cm per at.%, as a mean over directions": {"r²SCAN": 33.7, "PBEsol": 33.7, "RPBE": 34.8, "LAK": 34.2}, "the methods' range, as % of their mean": 3, "that resistivity along each axis, in r²SCAN": {"a": 33.4, "c": 34.3}, "that resistivity from the small cell, in r²SCAN": {"relaxed": 32.5, "relaxed, with spin–orbit coupling": 43.3}, "the relaxed defect, in r²SCAN": {"nearest atoms' distances from it, Å (and those of their sites in the perfect crystal)": ["2 Si at 1.89 (1.67)", "4 W at 2.13 (2.10)"], "largest move of a host atom, Å": 0.23, "swelling of the crystal at a fixed number of sites, Å³, from the stress": 6.3, "Bader charge, e": -2.4}, "search": {"starts": 7, "of which ended in this form": 3, "next lowest ends, in r²SCAN": [{"eV higher, in the small cell": 0.71, "nearest atoms": {"Si": 1, "W": 4}, "shortest distance, Å": 1.83}, {"eV higher, in the small cell": 1.18, "nearest atoms": {"W": 4, "Si": 1}, "shortest distance, Å": 1.95}, {"eV higher, in the small cell": 1.26, "nearest atoms": {"Si": 2, "W": 3}, "shortest distance, Å": 1.91}]}, "doubts": ["Some of these results are doubtful; see the notes after them."], "notes_on_the_results": {"doubts": ["Spin–orbit coupling, which these values lack, raises the small cell's by 33%."]}}, {"defect": "C on the Si site 4a", "the added resistivity in the dilute limit, in µΩ·cm per at.%, as a mean over directions": {"r²SCAN": 36.5, "PBEsol": 33.5, "RPBE": 37.0, "LAK": 39.9}, "the methods' range, as % of their mean": 17, "that resistivity along each axis, in r²SCAN": {"a": 33.4, "c": 42.7}, "that resistivity from the small cell, in r²SCAN": {"relaxed": 28.0, "with the host's atoms left on their sites": 11.2, "relaxed, with spin–orbit coupling": 35.8}, "the relaxed defect, in r²SCAN": {"nearest atoms' distances from it, Å (and those of their sites in the perfect crystal)": ["1 Si at 1.97 (1.83)", "4 W at 2.20 (2.34)"], "largest move of a host atom, Å": 0.16, "distance from the site's middle, Å": 0.64, "swelling of the crystal at a fixed number of sites, Å³, from the stress": -4.0, "Bader charge, e": -1.72}, "search": {"starts": 6, "of which ended in this form": 6}, "doubts": ["Some of these results are doubtful; see the notes after them."], "notes_on_the_results": {"doubts": ["The small cell's value is 23% lower, so the large one's may not have converged.", "Spin–orbit coupling, which these values lack, raises the small cell's by 28%."]}}, {"defect": "C bound to a vacancy on the Si site 8h", "the added resistivity in the dilute limit, in µΩ·cm per at.%, as a mean over directions": {"r²SCAN": 41.8, "PBEsol": 40.5, "RPBE": 41.2, "LAK": 40.4}, "the methods' range, as % of their mean": 3, "that resistivity along each axis, in r²SCAN": {"a": 39.8, "c": 45.9}, "that resistivity from the small cell, in r²SCAN": {"relaxed": 42.3, "with the host's atoms left on their sites": 15.3, "relaxed, with spin–orbit coupling": 54.4}, "the relaxed defect, in r²SCAN": {"nearest atoms' distances from it, Å (and those of their sites in the perfect crystal)": ["1 W at 2.29 (2.45)", "2 W at 2.31 (2.54)", "2 W at 2.32 (2.28)", "2 W at 2.43 (2.67)"], "largest move of a host atom, Å": 0.25, "distance from the site's middle, Å": 0.66, "swelling of the crystal at a fixed number of sites, Å³, from the stress": -4.8, "Bader charge, e": -1.39}, "search": {"starts": 7, "of which ended in this form": 6, "next lowest ends, in r²SCAN": [{"eV higher, in the small cell": 0.89, "nearest atoms": {"Si": 1, "W": 5}, "shortest distance, Å": 1.89}]}, "doubts": ["Some of these results are doubtful; see the notes after them."], "notes_on_the_results": {"doubts": ["Spin–orbit coupling, which these values lack, raises the small cell's by 29%."]}}, {"defect": "C bound to a vacancy on the W site 16k", "the added resistivity in the dilute limit, in µΩ·cm per at.%, as a mean over directions": {"r²SCAN": 50.9, "PBEsol": 50.2, "RPBE": 51.1, "LAK": 51.7}, "the methods' range, as % of their mean": 3, "that resistivity along each axis, in r²SCAN": {"a": 50.3, "c": 52.1}, "that resistivity from the small cell, in r²SCAN": {"relaxed": 50.2, "with the host's atoms left on their sites": 41.4, "relaxed, with spin–orbit coupling": 63.1}, "the relaxed defect, in r²SCAN": {"nearest atoms' distances from it, Å (and those of their sites in the perfect crystal)": ["1 W at 2.06 (2.25)", "1 W at 2.08 (1.93)", "1 Si at 2.11 (1.94)", "1 W at 2.17 (2.49)", "1 Si at 2.46 (2.49)"], "largest move of a host atom, Å": 0.32, "distance from the site's middle, Å": 1.21, "swelling of the crystal at a fixed number of sites, Å³, from the stress": -0.5, "Bader charge, e": -1.39}, "search": {"starts": 7, "of which ended in this form": 4, "next lowest ends, in r²SCAN": [{"eV higher, in the small cell": 0.62, "nearest atoms": {"Si": 1, "W": 3}, "shortest distance, Å": 1.89}, {"eV higher, in the small cell": 1.32, "nearest atoms": {"Si": 2, "W": 2}, "shortest distance, Å": 1.89}, {"eV higher, in the small cell": 1.74, "nearest atoms": {"Si": 3, "W": 2}, "shortest distance, Å": 1.9}]}, "doubts": ["Some of these results are doubtful; see the notes after them."], "notes_on_the_results": {"doubts": ["Spin–orbit coupling, which these values lack, raises the small cell's by 26%."]}}, {"defect": "C bound to a vacancy on the W site 4b", "the added resistivity in the dilute limit, in µΩ·cm per at.%, as a mean over directions": {"r²SCAN": 47.5, "PBEsol": 45.0, "RPBE": 47.0, "LAK": 47.9}, "the methods' range, as % of their mean": 6, "that resistivity along each axis, in r²SCAN": {"a": 43.9, "c": 54.7}, "that resistivity from the small cell, in r²SCAN": {"relaxed": 57.9, "with the host's atoms left on their sites": 44.8, "relaxed, with spin–orbit coupling": 69.3}, "the relaxed defect, in r²SCAN": {"nearest atoms' distances from it, Å (and those of their sites in the perfect crystal)": ["1 Si at 1.98 (1.87)", "1 W at 2.15 (2.07)", "1 W at 2.23 (2.56)", "1 W at 2.30 (2.36)"], "largest move of a host atom, Å": 0.37, "distance from the site's middle, Å": 1.08, "swelling of the crystal at a fixed number of sites, Å³, from the stress": -7.0, "Bader charge, e": -1.62}, "search": {"starts": 6, "of which ended in this form": 4, "next lowest ends, in r²SCAN": [{"eV higher, in the small cell": 0.91, "nearest atoms": {"Si": 2, "W": 3}, "shortest distance, Å": 2.04}]}, "doubts": ["Some of these results are doubtful; see the notes after them."], "notes_on_the_results": {"doubts": ["The small cell's value is 22% higher, so the large one's may not have converged.", "Its r²SCAN energy of formation is about 0.4 eV lower than in the small cell, and so may not have converged.", "Spin–orbit coupling, which these values lack, raises the small cell's by 20%."]}}], "where it sits": {"about": "Each place's energy over the lowest one's, in eV, with any host atom that it replaces returned to the crystal. Vibrations are left out, and this doesn't say how much dissolves. The energies depend on the host's chemical potentials, and are given at the two outer bounds, where one of its own point defects costs nothing. A compound that forms a second phase first can stop an eV or more short of either. A functional is left out if those defects lack it, or if in it they would form by themselves. A place that is lowest at both bounds is lowest at any composition, and otherwise these don't settle it. From the small cell to the large one, the difference between the host's two chemical potentials moves in r²SCAN by about 0.5 eV at the bound that is rich in Si, so these energies may not have converged.", "at the bound that is rich in W": {"between the sites": {"r²SCAN": 0.85, "PBEsol": 0.8, "RPBE": 0.73}, "on the Si site 4a": {"r²SCAN": 0.28, "PBEsol": 0.25, "RPBE": 0.18}, "bound to a vacancy on the Si site 8h": {"r²SCAN": 0.0, "PBEsol": 0.0, "RPBE": 0.0}, "bound to a vacancy on the W site 16k": {"r²SCAN": 1.75, "PBEsol": 1.85, "RPBE": 1.5}, "bound to a vacancy on the W site 4b": {"r²SCAN": 1.12, "PBEsol": 1.11, "RPBE": 0.87}}, "at the bound that is rich in Si": {"between the sites": {"r²SCAN": 0.43, "PBEsol": 0.47, "RPBE": 0.39}, "on the Si site 4a": {"r²SCAN": 1.04, "PBEsol": 1.23, "RPBE": 0.72}, "bound to a vacancy on the Si site 8h": {"r²SCAN": 0.76, "PBEsol": 0.98, "RPBE": 0.54}, "bound to a vacancy on the W site 16k": {"r²SCAN": 0.64, "PBEsol": 0.75, "RPBE": 0.63}, "bound to a vacancy on the W site 4b": {"r²SCAN": 0.0, "PBEsol": 0.0, "RPBE": 0.0}}, "halfway between those": {"between the sites": {"r²SCAN": 0.26, "PBEsol": 0.15, "RPBE": 0.29}, "on the Si site 4a": {"r²SCAN": 0.28, "PBEsol": 0.25, "RPBE": 0.18}, "bound to a vacancy on the Si site 8h": {"r²SCAN": 0.0, "PBEsol": 0.0, "RPBE": 0.0}, "bound to a vacancy on the W site 16k": {"r²SCAN": 0.82, "PBEsol": 0.81, "RPBE": 0.8}, "bound to a vacancy on the W site 4b": {"r²SCAN": 0.18, "PBEsol": 0.06, "RPBE": 0.17}}}, "series": ["The resistivity of C between the sites in conductors for wiring", "The resistivity of foreign atoms between the sites of W5Si3", "The resistivity of C in place of an atom in conductors for wiring", "The resistivity of foreign atoms on the Si site 4a of W5Si3", "The resistivity of foreign atoms on the Si site 8h of W5Si3", "The resistivity of foreign atoms on the W site 16k of W5Si3", "The resistivity of foreign atoms on the W site 4b of W5Si3"], "structures, in r²SCAN": {"crystal": {"primitive vectors, Å": [[0.0, 0.0, -4.9441], [4.8084, -4.8084, -2.472], [-4.8084, -4.8084, 2.472]], "atoms, Å": ["Si 0 0 -3.7081", "Si 0 0 -1.236", "Si -1.6153 -6.4236 -2.472", "Si 1.6153 -6.4236 -4.9441", "Si -1.6153 -3.1931 0", "Si 1.6153 -3.1931 -2.472", "W -0.7242 -7.4662 0", "W 0.7242 -2.1505 -4.9441", "W 0 -4.8084 -1.236", "W 0 -4.8084 -3.7081", "W -2.6578 -4.0842 -2.472", "W 2.6578 -5.5325 -2.472", "W -0.7242 -2.1505 -2.472", "W -2.6578 -5.5325 0", "W 2.6578 -4.0842 -4.9441", "W 0.7242 -7.4662 -2.472"], "supercell, in primitive vectors": [[-1, 0, -2], [-1, 2, 0], [3, -1, -1]]}, "C between the sites": {"place in the crystal, Å": [-2.404, -2.404, 1.236], "nearest atoms, from there": ["C 0 0 0", "Si 0.859 -0.859 -1.445", "Si -0.859 0.859 1.445", "W -0.291 -1.741 1.186", "W 1.741 0.291 1.186", "W 0.291 1.741 -1.186", "W -1.741 -0.291 -1.186", "W 2.414 -2.414 -0.028", "W -2.414 2.414 0.028", "W -0.257 -3.174 -1.283", "W 0.257 3.174 1.283", "W 3.174 0.257 -1.283", "W -3.174 -0.257 1.283", "Si -2.429 -2.429 0", "Si 2.429 2.429 0", "Si 0.78 -0.78 3.685", "Si -0.78 0.78 -3.685", "W -0.245 -1.689 -3.707", "W 1.689 0.245 -3.707", "W 0.245 1.689 3.707", "W -1.689 -0.245 3.707", "W 2.381 -2.381 2.453", "W -2.381 2.381 -2.453", "Si 2.408 2.409 -2.48", "Si -2.408 -2.409 2.48", "Si -2.409 -2.408 -2.48", "Si 2.409 2.408 2.48"]}, "C on the Si site 4a": {"place in the crystal, Å": [0.0, 0.0, -3.708], "nearest atoms, from there": ["C 0 0 0.645", "W 0.654 2.046 1.142", "W 2.046 -0.654 1.142", "W -0.654 -2.046 1.142", "W -2.046 0.654 1.142", "Si 0 0 -2.45", "W -2.131 -0.721 -1.265", "W 2.131 0.721 -1.265", "W 0.721 -2.131 -1.265", "W -0.721 2.131 -1.265", "Si 0 0 2.618", "Si -3.183 1.607 -1.221", "Si 1.607 3.183 -1.221", "Si -1.607 -3.183 -1.221", "Si 3.183 -1.607 -1.221", "Si -1.619 3.18 1.228", "Si 3.18 1.619 1.228", "Si 1.619 -3.18 1.228", "Si -3.18 -1.619 1.228", "W -2.153 0.719 -3.732", "W -0.719 -2.153 -3.732", "W 0.719 2.153 -3.732", "W 2.153 -0.719 -3.732", "W -0.701 2.141 3.749", "W 2.141 0.701 3.749", "W 0.701 -2.141 3.749", "W -2.141 -0.701 3.749"]}, "C bound to a vacancy on the Si site 8h": {"place in the crystal, Å": [-1.615, -6.424, -2.472], "nearest atoms, from there": ["C -0.064 -0.064 0.649", "W -2.259 -0.459 0.036", "W -0.459 -2.259 0.036", "W -0.918 2.12 0.005", "W 2.12 -0.918 0.005", "W 1.508 1.508 1.186", "W 1.592 1.592 -1.271", "W 0.857 -1.074 2.518", "W -1.074 0.857 2.518", "W 0.918 -1.019 -2.54", "W -1.019 0.918 -2.54", "Si -1.543 -1.543 -2.452", "Si -1.606 -1.606 2.592", "Si 1.619 -3.155 -1.238", "Si -3.155 1.619 -1.238", "Si 1.634 -3.184 1.245", "Si -3.184 1.634 1.245", "Si -0.015 3.212 2.471", "Si 3.212 -0.015 2.471", "Si 0.008 3.243 -2.498", "Si 3.243 0.008 -2.498", "W 1.605 1.605 3.688", "W 4.261 0.881 -0.012", "W 0.881 4.261 -0.012", "W 1.629 1.629 -3.731", "Si 3.197 3.197 0.035"]}, "C bound to a vacancy on the W site 16k": {"place in the crystal, Å": [-0.724, -7.466, 0.0], "nearest atoms, from there": ["C -0.041 0.961 0.73", "Si -2.39 -0.574 0.013", "Si 0.68 -2.043 -1.219", "Si 2.282 0.974 -0.089", "Si 0.655 -2.09 1.186", "W -1.785 1.833 0.076", "W 1.258 0.086 2.23", "Si -0.851 1.009 -2.528", "W 1.475 -0.013 -2.54", "W 0.706 2.61 -1.232", "Si -0.96 1.06 2.631", "W 0.781 2.799 1.255", "W 2.856 -1.421 -0.01", "W -1.432 -2.876 -0.008", "W -1.426 -1.459 -2.499", "W -1.452 -1.487 2.524", "W -3.317 0.494 -2.429", "W -3.355 0.483 2.46", "Si 0.733 -2.118 3.685", "Si 0.733 -2.16 -3.711", "Si -0.889 4.291 -0.025", "W 1.456 -4.288 -0.009", "W 3.351 1.929 2.449", "W -1.92 3.361 -2.444", "Si 3.856 -0.522 2.429", "W 0.74 2.673 -3.706"]}, "C bound to a vacancy on the W site 4b": {"place in the crystal, Å": [0.0, -4.808, -1.236], "nearest atoms, from there": ["C 0.572 0.909 0.147", "W 0.013 -0.004 2.103", "W -0.008 -0.009 -2.122", "Si -1.573 -1.574 -0.975", "Si 1.588 -1.63 0.987", "Si -1.647 1.572 1.051", "Si 1.706 1.611 -1.314", "W 2.629 0.681 1.155", "W -0.68 2.669 -1.197", "W -0.709 -2.677 1.245", "W -2.697 0.691 -1.219", "W 0.708 -2.679 -1.248", "W -2.699 -0.723 1.245", "W 0.667 2.75 1.26", "W 2.735 -0.797 -1.282", "Si -1.596 1.591 -3.578", "Si 1.586 1.596 3.583", "Si -1.6 -1.593 3.601", "Si 1.6 -1.602 -3.611", "W 2.644 -0.715 3.672", "W 0.726 -2.647 3.686", "W -0.724 2.664 3.684", "W -0.732 -2.648 -3.694", "W -2.651 -0.735 -3.693", "W 0.725 2.659 -3.694", "W -2.66 0.729 3.695", "W 2.678 0.718 -3.697"]}}, "run_times": ["r²SCAN relaxation of the perfect crystal in our DFT code (16 atoms): 97 s on 8 vCPUs (Intel Xeon).", "r²SCAN relaxations from several starts, without symmetry, in our DFT code, 5 runs (64 to 65 atoms): 1,901 to 2,967 s each on 16 vCPUs (AMD EPYC 9755, Intel Xeon, Intel Xeon 6975P-C, Intel Xeon Platinum 8488C).", "r²SCAN search for lower electronic states in our DFT code, 5 runs (64 to 65 atoms): 369 to 1,285 s each on 16 vCPUs (AMD EPYC, AMD EPYC 9755, Intel Xeon, Intel Xeon 6975P-C).", "PBEsol stresses of the perfect crystal, for its volume, in our DFT code (16 atoms): 224 s on 8 vCPUs (Intel Xeon).", "PBEsol search for lower electronic states in our DFT code, 5 runs (64 to 65 atoms): 117 to 356 s each on 16 vCPUs (AMD EPYC, Intel Xeon).", "RPBE stresses of the perfect crystal, for its volume, in our DFT code (16 atoms): 224 s on 8 vCPUs (Intel Xeon).", "RPBE search for lower electronic states in our DFT code, 5 runs (64 to 65 atoms): 143 to 403 s each on 16 vCPUs (AMD EPYC, AMD EPYC 9R45).", "r²SCAN relaxation in our DFT code, 3 runs (192 to 193 atoms): 440 to 1,253 s each on 16 vCPUs (Intel Xeon, Intel Xeon 6975P-C).", "r²SCAN residual resistivity in our DFT code, 11 runs (64 to 193 atoms): 162 to 1,569 s each on 16 vCPUs (AMD EPYC, AMD EPYC 9755, AMD EPYC 9R45, Intel Xeon, Intel Xeon 6975P-C).", "PBEsol residual resistivity in our DFT code, 2 runs (192 to 193 atoms): 411 to 955 s each on 16 vCPUs (AMD EPYC, Intel Xeon).", "RPBE residual resistivity in our DFT code, 2 runs (192 to 193 atoms): 985 to 1,219 s each on 16 vCPUs (AMD EPYC, Intel Xeon).", "LAK stresses of the perfect crystal, for its volume, in our DFT code (16 atoms): 201 s on 8 vCPUs (AMD EPYC).", "LAK residual resistivity in our DFT code, 2 runs (192 to 193 atoms): 551 to 781 s each on 16 vCPUs (AMD EPYC, Intel Xeon 6975P-C).", "r²SCAN+SOC residual resistivity in our DFT code, 2 runs (64 to 65 atoms): 860 to 1,668 s each on 16 vCPUs (AMD EPYC, Intel Xeon).", "r²SCAN single point on the perfect supercell in our DFT code, 2 runs (64 to 192 atoms): 29 to 98 s each on 16 vCPUs (AMD EPYC).", "PBEsol single point on the perfect supercell in our DFT code (192 atoms): 72 s on 16 vCPUs (AMD EPYC).", "RPBE single point on the perfect supercell in our DFT code (192 atoms): 87 s on 16 vCPUs (AMD EPYC).", "r²SCAN stresses of the perfect crystal, for its volume, in our DFT code (16 atoms): 210 s on 8 vCPUs (AMD EPYC).", "r²SCAN residual resistivity in our DFT code, in which at least one calculation stopped for want of memory, 3 runs: 106 to 531 s each on 16 vCPUs (AMD EPYC, Intel Xeon 6975P-C).", "r²SCAN residual resistivity in our DFT code, 3 runs (192 atoms): 39 to 52 s each on one H100.", "PBEsol residual resistivity in our DFT code, in which at least one calculation stopped for want of memory, 3 runs: 86 to 365 s each on 16 vCPUs (AMD EPYC, Intel Xeon).", "PBEsol residual resistivity in our DFT code, 3 runs (192 atoms): 34 to 52 s each on one H100.", "RPBE residual resistivity in our DFT code, in which at least one calculation stopped for want of memory, 3 runs: 85 to 544 s each on 16 vCPUs (AMD EPYC, Intel Xeon 6975P-C).", "RPBE residual resistivity in our DFT code, 3 runs (192 atoms): 33 to 52 s each on one H100.", "LAK residual resistivity in our DFT code, in which at least one calculation stopped for want of memory, 3 runs: 72 to 310 s each on 16 vCPUs (AMD EPYC, AMD EPYC 9755).", "LAK residual resistivity in our DFT code, 3 runs (192 atoms): 50 to 55 s each on one H100.", "r²SCAN+SOC residual resistivity in our DFT code, in which at least one calculation stopped for want of memory, 3 runs: 91 to 668 s each on 16 vCPUs (AMD EPYC, AMD EPYC 9755).", "r²SCAN+SOC residual resistivity in our DFT code, 3 runs (64 atoms): 65 to 77 s each on one H100.", "r²SCAN relaxation in our DFT code, in which at least one calculation stopped for want of memory, 2 runs: 1,079 to 1,310 s each on 16 vCPUs (AMD EPYC, Intel Xeon 6975P-C).", "r²SCAN relaxation in our DFT code, 2 runs (192 atoms): 29 to 34 s each on one H100."]}